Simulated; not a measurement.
{"formula": "Ag2Mo2O7", "space_group": "P-1", "property": "point defect", "of": {"defect": "interstitial Mo"}, "method": {"name": "r²SCAN supercell at one k-point, searched from several starting structures in PBEsol, corrected for its size, and set against HSE06's band edges", "program": "VASP 6.6.1, with our DFT code for the band edges and the permittivity, and pydefect 0.10.1 for the correction"}, "notes": ["Charges from +6 to 0 were calculated, in a supercell of 88 atoms whose images lie 10.0 Å apart. There, at one mean-value k-point, away from Γ, VASP relaxed 25 defect structures with PBEsol, and then, with r²SCAN, the best at each charge that the defect held. A relaxation stops, often at its first step in the second functional, once it is predicted to gain under 4 meV more in the first or 8 meV in the second, and that gain is counted. One that runs out of steps may have up to 50 meV left. The size correction (after Kumagai and Oba) uses a static permittivity of 10 to 24 by axis.", "Each charge's spin was chosen at a k-point that splits degenerate levels, and in PBEsol unless another came close there, so a higher one may be the true one. Only its likeliest places were calculated, so a lower one may have been missed. Only the nearest neighbours are listed, so longer bonds may be left out.", "The remaining notes are on the crystal's structure and ground state.", "r²SCAN puts Cu's and Ag's filled d levels too high, so such a compound's gap is typically 0.8 to 1.5 eV too narrow, and can close."], "caution": "Some of these results are doubtful; see the notes after them.", "values": {"stable_charges": null, "transition_levels": null, "formation_energy_with_fermi_level_at_valence_band_top_eV": null, "formation_energy_with_fermi_level_in_mid_gap_eV": null}, "structure": {"cell": {"a": 6.07, "b": 7.523, "c": 7.672, "alpha": 111.51, "beta": 92.5, "gamma": 113.14}, "sites": [["Ag", "2i", 0.2061, 0.2135, 0.2255], ["Ag", "2i", 0.2266, 0.7286, 0.5428], ["Mo", "2i", 0.2408, 0.7295, 0.0433], ["Mo", "2i", 0.3293, 0.3247, 0.7472], ["O", "2i", 0.075, 0.3789, 0.8928], ["O", "2i", 0.1388, 0.7502, 0.8383], ["O", "2i", 0.1669, 0.0537, 0.6667], ["O", "2i", 0.2501, 0.3902, 0.5647], ["O", "2i", 0.3571, 0.6409, 0.2682], ["O", "2i", 0.374, 0.9904, 0.2174], ["O", "2i", 0.4955, 0.3347, 0.0329]], "relaxed_in": "r²SCAN", "starting_structure": "a measured one from the Crystallography Open Database"}, "ground_state": {"method": "r²SCAN", "program": "our DFT code", "energy_above_hull_meV_per_atom": 0, "magnetic_order": "none"}, "notes_on_the_results": {"notes": ["The band edges are HSE06's, by our DFT code, 3.1 eV apart. Aligned by the mean electrostatic potential, HSE06's valence-band top lies 0.75 eV below r²SCAN's, and its conduction-band bottom 0.34 eV above r²SCAN's, whose gap is 2.00 eV with the supercell's settings. Unless it is said below, a deep level stays put while those edges move, so its depth changes by that edge's shift.", "The defect's levels aren't settled, since at a charge of +6 the whole cell rearranged. Started from the same rearrangement, the perfect supercell gains nothing that matters in PBEsol, so the rearrangement is the defect's own, and reaches too far for this cell.", "The study goes on without counting those runs of the defect, so none of the numbers below is settled. That leaves no calculated state at a charge of +6, though one there may be stable. It may lie far lower, so any formation energy below may be far too high, and any charge beyond those that were calculated is a guess. As the Fermi level rises through the gap, the defect's charge goes from +5 to +4, then +3, then +2, then +1, then 0. (+5/+4) lies 1.09 eV above the valence-band top and 1.99 eV below the conduction-band bottom. (+4/+3) lies 1.40 eV above the valence-band top and 1.68 eV below the conduction-band bottom. (+3/+2) lies 1.67 eV above the valence-band top and 1.42 eV below the conduction-band bottom. (+2/+1) lies 2.06 eV above the valence-band top and 1.03 eV below the conduction-band bottom. (+1/0) lies 2.68 eV above the valence-band top and 0.41 eV below the conduction-band bottom.", "At a charge of +4, with two unpaired electrons and 81% of the atoms' spin on two Mo, it has 6 O at 1.80 to 2.16 Å, and 2 Ag atoms have moved 0.9 to 1.1 Å away from it. At a charge of +3, with one unpaired electron and 54% of the atoms' spin on one Mo, it has 6 O at 1.91 to 2.22 Å, and 2 Ag atoms have moved 1.0 Å away from it. At a charge of +5, with one unpaired electron and 76% of the atoms' spin on one Mo, it has 6 O at 1.81 to 2.15 Å, and one Ag atom has moved 1.3 Å away from it. At a charge of +2, with two unpaired electrons and 76% of the atoms' spin on two Mo, it has 6 O at 1.91 to 2.24 Å, and 2 Ag atoms have moved 1.0 Å away from it. At a charge of +1, with three unpaired electrons and 81% of the atoms' spin on three Mo, it has 6 O at 1.92 to 2.17 Å, and 2 Ag atoms have moved 1.0 Å away from it.", "Formation energy, not settled: 5.14 eV with the Fermi level in mid-gap (−1.98 eV at the valence-band top and 6.92 eV at the conduction-band bottom), with a chemical potential, counted from the element at 0 K, of −5.88 eV for Mo, in equilibrium with elemental Ag and solid Ag₄Mo₅O₁₇ (structure by analogy). By these energies the crystal can't form from O₂ at 1000 K and 1 bar (−1.10 eV for O), so the growth that needs the least of that gas is taken, whether or not it is the best. Where the energy is below zero, the defect would form until it had moved the Fermi level.", "At a charge of +2 the defect can capture a hole from the valence-band top, which frees 1.67 eV. Its luminescence isn't settled, since its levels aren't, so these numbers are only for information. The atoms then move, by 3.0 amu^½ Å in mass-weighted distance, and give 0.56 eV to phonons, so the emission peaks at 1.11 eV. Of that relaxation, 0.26 eV is the correction for the cell's size, mostly for the ions' polarisation beyond it. The motion and its forces are only those within the cell. By the forces that set off that motion, the phonons' mean energy is 57 meV, and so the Huang–Rhys factor is 9.9. That makes the band 0.42 eV wide at half its height in the cold, and 0.47 eV at 300 K. The two states' parabolas cross 0.55 eV up, which is the classical barrier to capture without light. Any error in HSE06's gap passes into these energies.", "Where Mo has a partly filled d or f shell, its levels are less sure, since r²SCAN misplaces such a shell. The spin isn't settled, since with no unpaired electrons the charge of +4 lies only about 0.14 eV higher than with two; and with one unpaired electron the charge of +1 lies only about 0.09 eV higher than with three. No run was made at a negative charge, since the search stops where PBEsol shows no level of the defect's own for more electrons, so such a state isn't ruled out. At a charge of +5 the correction for the cell's size is 3.1 eV. It takes the charge as a point, and hasn't been tested here at so high a charge, so what rests on that state is less sure than usual.", "These further numbers aren't settled. A state at a charge of +6 isn't counted, since the whole cell rearranged. If it is counted, then by r²SCAN's own states, at +6, +5, +4, +3, +2, +1 and 0, (+6/+5) lies 0.64 eV above the valence-band top.", "Another form of this crystal is 2 meV per atom lower, so this one may be unstable to a distortion that this supercell can't hold."], "on_the_method": {"known_error": "This sort of defect wasn't checked systematically, but donors' levels deeper than 0.1 eV were 0.4 eV from measured ones on average, and anion vacancies' 0.6 eV; formation energies were 0.5 eV off for Schottky and Frenkel pairs, nearly all in halides, and a like calculation of neutral oxygen vacancies was 0.8 eV off."}}, "run_times": {"this_property": ["Our DFT code, r²SCAN single point (22 atoms, 36 k-points): 15 s on 4 vCPUs (AMD EPYC).", "Our DFT code, HSE06 single point with band energies (22 atoms, 36 k-points, bands at 2 k-points): 2.8 min on 16 vCPUs (AMD EPYC).", "Our DFT code, r²SCAN single point with band energies (22 atoms, 64 k-points, bands at 4 k-points): 10 s on 16 vCPUs (AMD EPYC).", "Our DFT code, r²SCAN DFPT Γ-point phonons, permittivity and Born charges with their ground state (22 atoms, 64 k-points, further k-points of its own for the field's response): 92 s on 16 vCPUs (AMD EPYC).", "pydefect, finite-size charge corrections, 31 runs: 2 to 4 s each on 4 vCPUs, summing to 95 s.", "Its runs, timed or not, include those on the perfect crystal, and any on an element, but not those behind its hull of competing phases."]}}